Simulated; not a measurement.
{"formula": "(O2)Zn2F5", "space_group": "Cmmm", "property": "band gap", "method": {"name": "HSE06, without phonons or spin–orbit coupling", "program": "dft", "known_error": "We have no test on such magnets, and in our tests on 44 magnetic insulators of 3d metals HSE06 missed the measured gap by 0.7 eV on average."}, "notes": ["HSE06's band edges were sought on its k-mesh, at points where the ground state's bands lie at or near their edges, and where its own levels pointed to a narrower gap. So a place that symmetry doesn't fix is usually taken from those bands, and is only rough.", "Coordinates of k are in the reciprocal axes of the conventional cell.", "The remaining notes are on the crystal's structure and ground state.", "r²SCAN can give a metal moments that are too large, or that the real one lacks, and can choose the wrong order."], "caution": "The crystal's structure or ground state is in some doubt; see the notes after the results.", "structure": {"cell": {"a": 4.084, "b": 12.678, "c": 3.976}, "sites": [["Zn", "4i", 0, 0.1548, 0], ["O", "4j", 0, 0.4546, 0.5], ["F", "2a", 0, 0, 0], ["F", "4i", 0, 0.3149, 0], ["F", "4j", 0, 0.1457, 0.5]], "relaxed_in": "r²SCAN", "starting_structure": "a calculated one from the Alexandria database"}, "values": {"band_gap_eV": 0.69, "gap_type": "direct", "valence_top_at": "near k = (0.51, 0.01, 0.5)", "conduction_bottom_at": "near k = (0.51, 0.01, 0.5)", "least_direct_gap_eV": 0.69, "sizes_of_the_largest_moments_within_atomic_spheres_μB": {"O": 0.29}}, "ground_state": {"method": "r²SCAN", "program": "dft", "energy_above_hull_meV_per_atom": 41, "band_gap_eV": 0.0, "magnetic_order": "ferromagnetic"}, "notes_on_the_results": {"notes": ["Both edges belong to the majority spin.", "The structure was relaxed as a metal's, since r²SCAN leaves it no gap.", "The remaining notes are on the crystal's structure and ground state.", "The crystal's O₂ or O₃ groups have unpaired electrons, which r²SCAN spreads into a band. The superoxides of K, Rb and Cs are really insulators (Kováčik et al., 2012, arXiv:1206.1423), and this crystal may well be one too."]}, "run_times": {"this_property": ["HSE06 single point with band energies, 4 runs (9 atoms, 189 k-points, spin-polarised): from 25 s (bands at 14 k-points) to 35 s (bands at 7 k-points) on 16 vCPUs (AMD EPYC), summing to 2.0 min."]}}